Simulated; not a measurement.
{"formula": "UNiSb2", "space_group": "P4/nmm", "property": "altermagnetism and spin splitting", "method": {"name": "r²SCAN", "program": "dft", "known_error": "Its classing of a given order agreed with a second analysis for all 137 antiferromagnets in our tests, so it is as sure as the calculated order and structure."}, "notes": ["These values belong to the calculated collinear order, which may well not be the real one, and another order would have others.", "The values leave out spin–orbit coupling.", "The remaining notes are on the crystal's structure and ground state.", "A partly filled 5f shell has several states in r²SCAN, and a calculation can end in one that is up to 0.1 eV per atom above the lowest, with another gap and another ranking of the magnetic orders. In our tests, r²SCAN's volumes for metals with moments on uranium ran from 4% too small to 7% too large.", "The moments on uranium are the spins alone, without the orbital moment, which opposes the spin and is usually as large or larger. The real moments on uranium, and their order, may be quite different, and in many such metals they vanish.", "DFT can miss strong correlation in the 5f bands of uranium, so the real states at the Fermi level may be quite different.", "r²SCAN can give a metal moments that are too large, or that the real one lacks, and can choose the wrong order."], "values": {"is_altermagnet": false, "largest_spin_moment_within_a_sphere_μB": 2.4}, "structure": {"origin_choice": 2, "cell": {"a": 4.384, "c": 9.305}, "sites": [["U", "2c", 0.25, 0.25, 0.2348], ["Ni", "2a", 0.75, 0.25, 0], ["Sb", "2b", 0.75, 0.25, 0.5], ["Sb", "2c", 0.25, 0.25, 0.8556]], "relaxed_in": "r²SCAN", "starting_structure": "a calculated one from the Materials Project"}, "ground_state": {"method": "r²SCAN", "program": "dft", "energy_above_hull_meV_per_atom": 30, "magnetic_order": "antiferromagnetic"}, "notes_on_the_results": {"notes": ["In the calculated order, spins are parallel out to 4.38 Å, and opposed in all of the U–U pairs at 5.36 Å and in all at 5.83 Å. The real crystal's pattern can be another.", "It isn't an altermagnet, since an inversion takes one spin's atoms to the other's, which makes the two spins' bands the same at every k-point. None of the orders that were searched is one."]}}